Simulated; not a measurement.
{"formula": "In3AlO6", "space_group": "R-3", "property": "electric field gradients and quadrupole couplings", "method": {"name": "r²SCAN", "program": "dft", "known_error": "In our tests on 74 crystals, 83 quadrupole couplings of various elements lay typically 10% from the measured ones, and within 25% four times in five, though small ones can be far off."}, "notes": ["The gradients are for atoms at rest. Vzz is the tensor's principal value of largest size. A coupling is the size of eQVzz/h, for the isotope's tabulated quadrupole moment Q (Stone, IAEA, INDC(NDS)-0833, 2021). A site's number counts its element's sites in the structure's order.", "Spin–orbit coupling is left out, which can move the gradients at and beside In. In our tests it moved some heavy elements' by next to nothing, and Bi's in Bi₂Se₃ by over half.", "The remaining notes are on the crystal's structure and ground state.", "The gap of an oxide of Zn, Cd, In or tetravalent Sn in r²SCAN is often half the real one."], "values": {"sites": {"In": {"Vzz_1e21_V_per_m2": -5.26, "asymmetry": 0.49, "isotope": "115In", "quadrupole_coupling_size_MHz": 98.2, "highest_NQR_line_MHz": 16.0}, "Al1": {"Vzz_1e21_V_per_m2": -0.29, "asymmetry": 0.0, "Vzz_axis": "along c", "isotope": "27Al", "quadrupole_coupling_size_MHz": 1.04, "highest_NQR_line_MHz": 0.311}, "Al2": {"Vzz_1e21_V_per_m2": 0.65, "asymmetry": 0.0, "Vzz_axis": "along c", "isotope": "27Al", "quadrupole_coupling_size_MHz": 2.29, "highest_NQR_line_MHz": 0.687}, "O1": {"Vzz_1e21_V_per_m2": 1.96, "asymmetry": 0.61, "isotope": "17O", "quadrupole_coupling_size_MHz": 1.21, "highest_NQR_line_MHz": 0.343}, "O2": {"Vzz_1e21_V_per_m2": -2.79, "asymmetry": 0.29, "isotope": "17O", "quadrupole_coupling_size_MHz": 1.73, "highest_NQR_line_MHz": 0.51}}}, "structure": {"cell": {"a": 8.849, "c": 10.463}, "sites": [["In", "18f", 0.0422, 0.2669, 0.2066], ["Al", "3a", 0, 0, 0], ["Al", "3b", 0, 0, 0.5], ["O", "18f", 0.0247, 0.1979, 0.4031], ["O", "18f", 0.0266, 0.1829, 0.8878]], "relaxed_in": "r²SCAN", "starting_structure": "a calculated one from the Alexandria database"}, "ground_state": {"method": "r²SCAN", "program": "dft", "energy_above_hull_meV_per_atom": 25, "magnetic_order": "none"}, "notes_on_the_results": {"notes": ["By Löwdin's projections, Al1's p orbital along the axis of Vzz holds 0.43 electrons, and the two across it 0.43 each on average; Al2's p orbital along the axis of Vzz holds 0.42 electrons, and the two across it 0.43 each on average. These counts move charge from anions to cations, so they compare only between sites with like neighbours, and to about 0.03 electron. So small an imbalance says little about the gradient."]}, "run_times": {"this_property": ["r²SCAN single point with electric field gradients (20 atoms, 196 k-points): 24 s on 16 vCPUs (Intel Xeon).", "r²SCAN single point (20 atoms, 196 k-points): 18 s on 16 vCPUs (Intel Xeon).", "Together these used 11 vCPU-minutes."]}}